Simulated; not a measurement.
{"formula": "Ba4BiInO8", "space_group": "Cmmm", "property": "band gap", "method": {"name": "HSE06, without phonons or spin–orbit coupling, but for the values that name the coupling", "program": "dft", "known_error": "In our tests on 31 oxides and halides of Zn, Cd, Ga, In, Ge, Sn or Sb, HSE06's gap was nearly always narrower than the measured one, by 0.55 eV on average."}, "notes": ["HSE06's band edges were sought on its k-mesh, at points where the ground state's bands lie at or near their edges, and where its own levels pointed to a narrower gap. So a place that symmetry doesn't fix is usually taken from those bands, and is only rough.", "The change that spin–orbit coupling makes to the gap is from HSE06 made self-consistent with it.", "Coordinates of k are in the reciprocal axes of the conventional cell."], "values": {"band_gap_eV": 2.65, "gap_type": "indirect", "valence_top_at": "near k = (0.58, 0.03, 0.5)", "conduction_bottom_at": "Γ", "least_direct_gap_eV": 2.88, "least_direct_gap_at": "Γ", "band_gap_with_spin_orbit_eV": 2.68, "least_direct_gap_with_spin_orbit_eV": 2.9}, "structure": {"cell": {"a": 6.022, "b": 13.324, "c": 6.026}, "sites": [["Ba", "4i", 0, 0.3556, 0], ["Ba", "4j", 0, 0.1472, 0.5], ["Bi", "2a", 0, 0, 0], ["In", "2c", 0.5, 0, 0.5], ["O", "4i", 0, 0.1596, 0], ["O", "4j", 0, 0.3395, 0.5], ["O", "8o", 0.2465, 0, 0.2436]], "relaxed_in": "r²SCAN", "starting_structure": "a calculated one, made by putting other elements into a structure from the Materials Project or the Crystallography Open Database and relaxing it with the learned potential PET-OMat"}, "ground_state": {"method": "r²SCAN", "program": "dft", "energy_above_hull_meV_per_atom": 0, "band_gap_eV": 1.92, "band_gap_with_spin_orbit_eV": 1.94, "magnetic_order": "none"}, "run_times": {"this_property": ["HSE06 single point with band energies, 2 runs (14 atoms): 12 s (3×3×3 k-mesh, bands at 1 k-point) and 20 s (36 k-points, bands at 4 k-points) on 16 vCPUs.", "HSE06+SOC single point with band energies (14 atoms, 3×3×3 k-mesh, bands at 1 k-point): 85 s on 16 vCPUs (AMD EPYC).", "Together these used 31 vCPU-minutes."]}}